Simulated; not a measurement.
{"formula": "V0.233Nb0.767B", "space_group": "Cmcm", "property": "random alloy", "of": {"alloy": "V1-xNbxB", "x": 0.767}, "method": {"name": "r²SCAN on a special quasirandom cell of 60 atoms, at 0 K and without the entropy of mixing", "program": "The DFT code, and icet 4.0 for the arrangement", "known_error": "We have no test on such alloys, and in our tests on eight alloys of two metals, the mixing energy missed the measured or fitted one by 17 meV per atom on average, and by 48 in Cu–Au."}, "notes": ["Neither end member was found to have moments, and the cell was calculated without spin.", "The formation energy is relative to bcc Nb, bcc V and α-rhombohedral B.", "Our list of phases has no other structure of this formula, so none was compared."], "values": {"mixing_energy_meV_per_atom": 44.2, "interaction_parameter_eV_per_shared_site": 0.494, "formation_energy_eV_per_atom": -0.822, "density_g_per_cm3": 7.15, "volume_Å3_per_atom": 10.91, "volume_above_vegards_law_percent": 0.9}, "structure": {"cell": {"a": 3.247, "b": 8.606, "c": 3.122}, "sites": [[{"V": 0.233, "Nb": 0.767}, "4c", 0, 0.1455, 0.25], ["B", "4c", 0, 0.4413, 0.25]], "relaxed_in": "r²SCAN", "starting_structure": "one between the relaxed VB and NbB, both begun in the structure of VB, which is a measured one from the Crystallography Open Database"}, "ground_state": {"method": "r²SCAN", "program": "dft", "energy_above_hull_meV_per_atom": 44}, "notes_on_the_results": {"notes": ["The mixing energy takes the end members on the cell's own k-points, and would be 44.0 meV per atom with them on their usual meshes. In our tests on small cells of metals, the k-points left errors of up to 4 meV per atom in the mixing energy.", "The structure is the supercell's average, in VB's symmetry, and the atoms lie up to 0.07 Å from its sites. A learned potential took the relaxation's first steps, and DFT finished it."]}, "run_times": {"this_property": ["r²SCAN single point, 16 runs: from 5 s (4 atoms, 864 k-points, light settings) to 27 s (4 atoms, 2,250 k-points) on 4 vCPUs (AMD EPYC), summing to 2.3 min.", "r²SCAN single point, 2 runs: 6 s (8 atoms, 486 k-points, spin-polarised, light settings) and 2.7 min (60 atoms, 150 k-points) on 16 vCPUs (AMD EPYC).", "r²SCAN relaxation, 2 runs (4 atoms, 6 steps): 7 s (864 k-points) and 9 s (1,056 k-points) on 4 vCPUs (AMD EPYC).", "r²SCAN relaxation, 3 runs: from 10 s (4 atoms, 5,760 k-points, 5 steps) to 2.4 min (60 atoms, 4×4×4 k-mesh, 4 steps) on 16 vCPUs (AMD EPYC), summing to 2.8 min.", "r²SCAN single point with band energies, 2 runs (4 atoms): 9 s (1,200 k-points, bands at 876 k-points) and 11 s (972 k-points, bands at 704 k-points) on 4 vCPUs (AMD EPYC).", "The learned potential PET-MAD, first guess at the structure, which DFT may not use (4 atoms): 11 s on 4 vCPUs (AMD EPYC).", "The learned potential PET-MAD, relaxations of the shaken end members, with the choice of their supercell (60 atoms): 25 s on 4 vCPUs (AMD EPYC).", "icet and the learned potential PET-MAD, search for a special quasirandom structure, and its relaxation to start DFT from (60 atoms): 33 s on 4 vCPUs (AMD EPYC).", "Together these used 1.8 vCPU-hours.", "Its runs, timed or not, include those on its pure end members."]}}